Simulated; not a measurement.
{"formula": "KPb2Cl6", "space_group": "P4_2/mnm", "property": "optical response and colour of a metal", "method": {"name": "r²SCAN+rVV10", "program": "dft", "known_error": "In our tests on 21 metals, its reflectance near 633 nm missed the measured one by 4 percentage points in the median, but by 19 to 28 in copper, TiN and AuAl₂, and in an earlier test by 38 in VN."}, "notes": ["The spectrum is that of independent particles, without local fields or spin–orbit coupling. The free electrons' damping isn't calculated, but taken as 0.1 eV. The transitions between bands are smeared by 0.1 eV, and their lifetimes, which would smooth peaks and dips, are left out.", "A reflectance is a flat surface's at normal incidence, and the colour is that of its mirror reflection in daylight. They and ε are means over polarisations. The film is free-standing and has that mean ε, and the sunlight is AM1.5G. The sphere is far smaller than the wavelength, and a value for a range is a mean over photon energy.", "The lowest plasmon is taken as the first energy at which ε₁ rises through zero with an ε₂ under 2, or under 5 if that zero is sharp. The strongest peak of energy loss can lie far higher."], "caution": "The crystal's structure or ground state is in some doubt; see the notes after the results.", "values": {"unscreened_plasma_energy_of_free_electrons_eV": 1.56, "least_unscreened_plasma_energy_over_polarisations_eV": 0.52, "polarisation_of_plasmon_and_onset": "across c", "lowest_plasmon_eV": 0.94, "interband_onset_eV": 1.79, "width_of_clear_window_above_plasmon_eV": 0.85, "reflectance_percent": {"450 nm": 9, "550 nm": 10, "633 nm": 11, "650 nm": 11}, "permittivity_at_633_nm": {"ε1": 3.3, "ε2": 1.4}, "interband_ε2": {"0.5 eV": 0.68, "0.75 eV": 1.4, "1 eV": 1.3, "1.25 eV": 0.65, "1.5 eV": 0.5, "2 eV": 1.3, "3 eV": 0.99, "5 eV": 3.3}, "colour_CIELAB": {"L*": 38, "a*": -2, "b*": 3, "C*": 3}, "sunlight_absorbed_by_an_opaque_piece_percent": 87, "daylight_through_a_10_nm_film_percent": 87, "width_of_hyperbolic_range_eV": 0.45, "absorption_of_a_small_sphere_in_water_um2_per_um3": {"400 to 700 nm": 5.7, "700 to 1350 nm": 3.6}, "mean_interband_ε2_from_800_to_2500_nm": 1.0}, "structure": {"cell": {"a": 6.724, "c": 12.976}, "sites": [["K", "2a", 0, 0, 0], ["Pb", "4e", 0, 0, 0.3317], ["Cl", "4f", 0.3175, 0.3175, 0], ["Cl", "8j", 0.2899, 0.2899, 0.3177]], "relaxed_in": "r²SCAN+rVV10", "starting_structure": "a calculated one from the Alexandria database"}, "ground_state": {"method": "r²SCAN+rVV10", "program": "dft", "energy_above_hull_meV_per_atom": 111, "magnetic_order": "none"}, "notes_on_the_results": {"notes": ["The free electrons' plasma energy is 1.56 eV (1.9 across c and 0.5 along c). The plasmon is given for light polarised across c, where the crystal conducts best. With the transitions between bands, the lowest plasmon lies at 0.94 eV, where that polarisation's ε₁ rises through zero and ε₂, with the free electrons' part, is 1.0. By axis, the lowest plasmons are: 0.94 eV across c and 0.32 eV along c.", "Up to 8 eV, the mean ε₂ of the transitions between bands has 5 peaks, of which the lowest in energy and the most prominent are 1.5 at 0.8 eV, 1.6 at 3.2 eV, 4.0 at 5.1 eV and 6.3 at 6.4 eV. For light polarised across c, the ε₂ of the transitions between bands first reaches 1 at 1.79 eV. It stays under 1 from the plasmon up to 1.79 eV, which is a clear window of 0.85 eV.", "Between 0.5 and 5 eV, a small sphere of it in water absorbs with its most prominent peak at 0.69 eV, where its cross-section for each volume is 27 μm² per μm³ and ε is −3.1 + 1.8i for the polarisation that absorbs most. The sphere's plasmon needs ε₁ near −3.5 and a small ε₂.", "From 0.35 eV to 0.80 eV the crystal is hyperbolic: ε₁ is negative for one polarisation and positive for another, and in both larger in size than ε₂. The loss matters least at 0.41 eV, where ε is −15 + 5.2i across c and 3.0 + 0.69i along c. Its lower end is set by the positive ε₁, and just beyond it ε is 0.89 + 1.3i along c. Its upper end is set by the negative ε₁, and just beyond it ε is −1.3 + 1.4i across c.", "The remaining notes are on the crystal's structure and ground state.", "In our runs, under 1% of the halogen-rich crystals that began from a measured structure were metals without moments. So the real crystal may distort, split its valences or take moments, and have a gap, though HSE06 seldom opened one in such a metal's own structure."]}, "run_times": {"this_property": ["r²SCAN+rVV10 single point with independent-particle optics (18 atoms, 100 k-points, 50-point k-mesh for the optics, 236 bands, k·p interpolation between the k-points): 54 s on 16 vCPUs (Intel Xeon)."]}}